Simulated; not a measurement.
{"formula": "NaMgInBr6", "space_group": "P-31c", "property": "relaxed structure and formation energy", "method": {"name": "r²SCAN+rVV10", "program": "dft"}, "notes": ["A learned potential took the relaxation's first steps, and DFT finished it. No distortion of lower symmetry was looked for, except any that an order of spins or orbitals brings, so the crystal may be unstable against one.", "The hull is built from a list of measured and predicted phases of these elements, in the same method. Most of those were relaxed by a learned potential and then loosely by DFT, which in a few left the potential's cell as it was.", "The formation energy is relative to bcc Na, hcp Mg, fcc In and solid Br₂.", "Our list of phases has no other structure of this formula, so none was compared.", "The gap of a halide in r²SCAN+rVV10 is typically 25 to 35% too narrow, by our tests."], "structure": {"cell": {"a": 6.804, "c": 12.859}, "sites": [["Na", "2b", 0, 0, 0], ["Mg", "2c", "1/3", "2/3", 0.25], ["In", "2d", "2/3", "1/3", 0.25], ["Br", "12i", 0.0023, 0.3574, 0.1309]], "relaxed_in": "r²SCAN+rVV10", "before_relaxation": {"source": "a calculated one from the Alexandria database", "space_group": "P-31c", "cell": {"a": 6.936, "c": 13.365}, "sites": [["Na", "2b", 0, 0, 0], ["Mg", "2c", "1/3", "2/3", 0.25], ["In", "2d", "2/3", "1/3", 0.25], ["Br", "12i", 0.0028, 0.3618, 0.134]]}}, "values": {"formation_energy_eV_per_atom": -1.407, "energy_above_hull_meV_per_atom": 10, "cohesive_energy_eV_per_atom": 3.02, "band_gap_eV": 3.21, "gap_is_direct": false, "least_direct_gap_eV": 3.23, "density_g_per_cm3": 4.13, "volume_Å3_per_atom": 28.64, "magnetic_order": "none", "dimensions_of_bonding": 3, "is_polar": false, "nearest_neighbours_Å": {"Mg–Br": 2.67, "In–Br": 2.69, "Na–Br": 2.95}, "neighbours": {"Na": "6 Br at 2.95 Å [NaBr₆ octahedron]", "Mg": "6 Br at 2.67 Å [MgBr₆ octahedron, angles 86 to 94°]", "In": "6 Br at 2.69 Å [InBr₆ octahedron, angles 85 to 94°]", "Br": "1 Mg at 2.67 Å, 1 In at 2.69 Å and 1 Na at 2.95 Å"}, "shortest_distances_of_other_pairs_Å": {"Mg–In": 3.93}, "lowest_mixture_of_other_formulas": [{"formula": "InBr3", "space_group": "C2/m", "share_of_atoms": 0.444, "formation_energy_eV_per_atom": -1.007, "structure_is_from": "the Materials Project"}, {"formula": "MgBr2", "space_group": "P-3m1", "share_of_atoms": 0.333, "formation_energy_eV_per_atom": -1.71, "structure_is_from": "the Materials Project"}, {"formula": "NaBr", "space_group": "Fm-3m", "share_of_atoms": 0.222, "formation_energy_eV_per_atom": -1.8, "structure_is_from": "the Materials Project"}], "energy_above_that_mixture_meV_per_atom": 10}, "notes_on_the_results": {"notes": ["Through its 6 Br, Na shares corners with 6 Mg and 6 In. Through its 6 Br, Mg shares edges with 3 In, and corners with 6 Na. Through its 6 Br, In shares edges with 3 Mg, and corners with 6 Na.", "No moments survive from a start with parallel spins.", "The band gap is indirect, from M to Γ. The least direct gap lies at Γ."], "on_the_method": {"known_error": "On compounds with a large volume per atom in our tests, it missed measured formation enthalpies by 0.06 eV per atom and volumes by 1.7% on average. Its competing phases and elements may have used any of our builds. Put on one zero, their energies agreed within 0.13 meV per atom in nine of ten, but about one magnetic run in fifty ended in another state."}}, "run_times": {"relaxation_and_ground_state": ["The learned potential PET-MAD, first guess at the structure, which DFT may not use (18 atoms): 8 s on 4 vCPUs (AMD EPYC).", "r²SCAN+rVV10 single point, 2 runs (18 atoms): 18 s (75 k-points) and 26 s (32 k-points, spin-polarised) on 4 vCPUs (Intel Xeon).", "r²SCAN+rVV10 relaxation (18 atoms, 32 k-points, 5 steps): 7 s on 16 vCPUs (Intel Xeon).", "r²SCAN+rVV10 single point with band energies (18 atoms, 32 k-points, bands at 25 k-points): 11 s on 16 vCPUs (Intel Xeon).", "r²SCAN+rVV10 single point with band energies (18 atoms, 32 k-points, bands at 9 k-points): 17 s on 4 vCPUs (Intel Xeon).", "Together these used 9.4 vCPU-minutes."]}}